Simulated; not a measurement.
{"formula": "ZrSe2", "space_group": "P-3m1", "property": "surface energy and band edges", "of": {"face": "(0 0 0 1)", "termination": "Se, with Zr at 1.57 Å beneath it as cut"}, "method": {"name": "r²SCAN+rVV10 on a slab, with HSE06 for the band edges that are marked so", "program": "dft", "known_error": "In our tests on ten faces, ionisation energies were on average 0.4 eV off in HSE06 and 0.8 in r²SCAN, and up to 1.1 and 1.7 too low (MgO), and seven faces' affinities 0.3 and 0.4 eV off on average, and up to 0.9 and 1.2; the surface energy is untested."}, "notes": ["Layers, chains or molecules can stay where the learned potential left them, with forces under the limit, so the outer atoms' moves are unsure.", "The cut breaks no bond between nearest neighbours.", "The slab is bare and stoichiometric. A learned potential (PET-OMat) chose its cut and starting positions, from which r²SCAN+rVV10 relaxed it, with its middle held. A reconstruction may have been missed."], "caution": "The crystal's structure or ground state is in some doubt; see the notes after the results.", "values": {"surface_energy_J_per_m2": 0.16, "cleavage_energy_meV_per_A2": 20.1, "ionisation_energy_eV": 5.89, "electron_affinity_eV": 5.3, "ionisation_energy_hse06_eV": 6.08, "electron_affinity_hse06_eV": 5.12, "gap_at_face_eV": 0.59, "tensile_surface_stress_averaged_over_directions_N_per_m": -0.1, "outer_atoms_move_out_from_slab_middle_A": {"Se": 0.01}}, "measured": ["Measured on ZrSe2 (P-3m1): electron affinity 5.02 eV ((001) face, photoemission threshold minus known band gap).", "Measured on ZrSe2 (P-3m1): ionisation energy 6.12 eV (single crystal, (001) face, photoemission)."], "structure": {"cell": {"a": 3.788, "c": 6.183}, "sites": [["Zr", "1a", 0, 0, 0], ["Se", "2d", "1/3", "2/3", 0.2537]], "relaxed_in": "r²SCAN+rVV10", "starting_structure": "a calculated one from the Materials Project", "slab": {"atoms": 12, "thickness_A": 24.7, "surface_cell": {"a": 3.79, "b": 3.79, "gamma": 120.0}}}, "ground_state": {"method": "r²SCAN+rVV10", "program": "dft", "energy_above_hull_meV_per_atom": 0, "magnetic_order": "none"}, "notes_on_the_results": {"notes": ["The remaining notes are on the crystal's structure and ground state.", "At its size, the gap in r²SCAN+rVV10 is typically 20 to 40% too narrow, by our tests, and can be under half the real one."]}, "run_times": {"this_property": ["The learned potential PET-OMat, first guess at the structure, which DFT may not use (3 atoms): 8 s on 4 vCPUs (AMD EPYC).", "The learned potential PET-OMat, screening and relaxations of candidate slabs (at most 128 atoms, 12 faces): 33 s on 16 vCPUs (AMD EPYC).", "r²SCAN+rVV10 relaxation in a fixed cell (9 atoms, 36 k-points, cell with vacuum, 3 steps): 33 s on 4 vCPUs (AMD EPYC).", "r²SCAN+rVV10 relaxation in a fixed cell (12 atoms, 36 k-points, cell with vacuum, 2 steps): 9 s on 16 vCPUs (AMD EPYC).", "r²SCAN+rVV10 single point, 4 runs: from 4 s (3 atoms, 384 k-points) to 15 s (12 atoms, 64 k-points, cell with vacuum) on 4 vCPUs (AMD EPYC), summing to 39 s.", "r²SCAN+rVV10 single point with band energies, 3 runs: from 3 s (3 atoms, 240 k-points, bands at 1 k-point) to 20 s (12 atoms, 64 k-points, bands at 16 k-points, cell with vacuum) on 4 vCPUs (AMD EPYC), summing to 27 s.", "HSE06 single point with band energies (3 atoms, 240 k-points, bands at 3 k-points): 14 s on 16 vCPUs (AMD EPYC).", "HSE06 single point (9 atoms, 25 k-points, cell with vacuum): 18 s on 16 vCPUs (AMD EPYC).", "Together these used 27 vCPU-minutes."]}}